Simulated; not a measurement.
{"formula": "BaPt2P3", "space_group": "P2_1/c", "property": "effective masses", "method": {"name": "r²SCAN without spin–orbit coupling or phonons, as the bare bands' conductivity masses, averaged over each edge's carriers at 300 K", "program": "The DFT code and BoltzTraP2 26.3.1"}, "notes": ["A carrier's mass is the harmonic mean over directions.", "The distance to the next band is the least at one k-point, among the states within 0.1 eV of the edge.", "Coordinates of k are in the reciprocal axes of the conventional cell."], "caution": "Some of these results are doubtful; see the notes after them.", "structure": {"cell": {"a": 8.365, "b": 5.802, "c": 11.7, "beta": 106.78}, "sites": [["Ba", "4e", 0.2403, 0.0861, 0.3521], ["Pt", "2a", 0, 0, 0], ["Pt", "2b", 0.5, 0, 0], ["Pt", "4e", 0.3384, 0.5161, 0.1613], ["P", "4e", 0.0693, 0.1207, 0.5699], ["P", "4e", 0.2757, 0.6158, 0.5829], ["P", "4e", 0.4551, 0.1522, 0.1746]], "relaxed_in": "r²SCAN", "starting_structure": "a calculated one from the Materials Project"}, "values": {"electron_mass_mₑ": 0.69, "electron_masses_by_direction_mₑ": {"along b": 0.5, "at 8° from the normal to the bc plane": 0.66, "at 8° from c": 1.2}, "electron_density_of_states_mass_mₑ": 1.1, "effective_density_of_conduction_states_at_300_K_per_cm3": 2.9e+19, "conduction_bottom_at": "near k = (0.5, 0.44, 0)", "distance_to_the_next_conduction_band_eV": 0.0, "hole_mass_mₑ": 0.49, "hole_masses_by_direction_mₑ": {"along b": 0.34, "at 8° from [101]": 0.46, "at 12° from [10−1]": 1.1}, "hole_density_of_states_mass_mₑ": 0.5, "effective_density_of_valence_states_at_300_K_per_cm3": 8.9e+18, "valence_top_at": "zone-boundary point k = (0.5, 0, 0)", "distance_to_the_next_valence_band_eV": 0.07}, "ground_state": {"method": "r²SCAN", "program": "dft", "energy_above_hull_meV_per_atom": 0, "magnetic_order": "none"}, "notes_on_the_results": {"notes": ["The gap of these bands, 0.18 eV, is well under HSE06's with spin–orbit coupling, 0.46, so their edges may be other states than the real ones, or have other shapes.", "The remaining notes are on the crystal's structure and ground state.", "In r²SCAN, a gap as narrow as this crystal's is often half the real one, or less."], "on_the_method": {"known_error": "These bands' gap is far from HSE06's, which our tests don't cover, and a light band's mass can then be off by a factor of two or more."}}, "run_times": {"this_property": ["r²SCAN single point with band energies, 7 runs (24 atoms, 50 k-points): from 11 s (bands at 1 k-point) to 58 s (bands at 253 k-points) on 16 vCPUs (AMD EPYC), summing to 4.6 min.", "BoltzTraP2, band interpolation and Boltzmann transport (24 atoms, 5 bands, 744 irreducible k-points): 20 s on 4 vCPUs (AMD EPYC).", "Together these used 75 vCPU-minutes."]}}